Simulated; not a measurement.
{"material": "amorphous B₃₀Si₂₆Mg₂₄P₂₀ oxide", "family": "silicate glasses and oxynitrides", "design": {"base": "Si", "second": "B", "second_percent": 30, "third": "P", "third_percent": 20, "fourth": "Mg", "fourth_percent": 24, "nitrogen": 0}, "nominal_atomic_percent": {"B": 11.07, "Mg": 8.86, "O": 63.1, "P": 7.38, "Si": 9.59}, "method": "One cell of this glass, which learned potentials quenched from the melt and DFT then relaxed. One cell's values scatter about the glass's. Springs kept the hot anions from pairing. So fast a quench leaves more disorder than a real glass has, and the composition may really crystallise or unmix. VASP then calculated the cells in r²SCAN+rVV10 at one k-point, without spin. A cell counts as relaxed if no force is over 0.15 eV/Å. A learned potential proposes how the ions follow a strain or a field, and directions in which it slides are pinned. That can leave one cell's modulus a fifth too high. The moduli are Voigt's averages, an upper bound. Neighbours are counted within 1.32 times the cation's usual distance to its three nearest anions, and their means are over the cations. The mean bond length averages each kind of bond's median. The formation energy is from the elements' crystals and molecules, whose runs had their own cutoff and k-meshes, with no correction. The electrons' responses are plain r²SCAN's. The spectrum is of independent electrons on a finer mesh, with the empty bands raised by HSE06's shift. Tauc's line is fitted where α is 30,000 to 200,000 per cm, and no gap is given where it ends well below the cells' lowest transitions. The index is at 633 nm, from ε∞ in a finite field, with that spectrum's dispersion.", "check_against_measurements": {"summary": "Against measurements on dense films and bulk glasses of oxides and oxynitrides, this method's mean error, and its root-mean-square error in a change, were: density 1% low and 5% (45 cases); Young's modulus 18% low and 21% (29 cases); index 1% high and 3% (34 cases); dielectric constant κ 3% low and 37% (76 cases); Tauc gap 13% low and 23% (31 cases, and 1 with no value). Over amorphous materials of all sorts, they were 1% high and 2% for 50 bond lengths, and 1% high and 13% for 53 coordination numbers. No formation energy or thermal conductivity was compared.", "properties": {"density": {"bar": "met", "least_change_taken_as_resolved": "12%"}, "Young's modulus": {"bar": "missed, with an error in a change of 21% (23% among films), against a bar of 11% and 64% for predicting no change", "least_change_taken_as_resolved": "26%"}, "refractive index": {"bar": "missed, with an error in a change of 4.1% among films, against a bar of 3.5% and 19% for predicting no change", "least_change_taken_as_resolved": "7%"}, "dielectric constant κ": {"bar": "missed, with an error in a change of 37% (45% among films), against a bar of 15% and 90% for predicting no change", "least_change_taken_as_resolved": "57%"}, "Tauc gap": {"bar": "missed, with an error in a change of 23%, against a bar of 9% and 39% for predicting no change", "least_change_taken_as_resolved": "26%"}, "mean bond length": {"bar": "missed, with an error in a change of 2.7% among films, against a bar of 2% and 22% for predicting no change", "least_change_taken_as_resolved": "4%"}, "mean coordination number": {"bar": "missed, with an error in a change of 13% (15% among films), against a bar of 10% and 69% for predicting no change", "least_change_taken_as_resolved": "17%"}}}, "atoms_in_the_cell": {"B": 11, "Mg": 9, "O": 61, "P": 7, "Si": 9}, "density_g_per_cm3": 2.518, "youngs_modulus_gpa": 65.416, "mean_coordination": 3.944, "mean_bond_length_angstrom": 1.669, "formation_energy_ev_per_atom": -2.727, "static_dielectric_constant": 5.294, "refractive_index": 1.541, "tauc_gap_ev": 7.3, "bulk_modulus_gpa": 39.307, "shear_modulus_gpa": 26.752, "electronic_dielectric_constant": 2.346, "hse06_gap_between_levels_at_gamma_ev": 5.728, "failures": [], "structure_from_the_learned_potential": {"cubic_cell_side_angstrom": 10.547, "positions_angstrom": {"B": [[0.246, 1.118, 6.856], [1.383, 7.802, 3.183], [2.651, 0.551, 7.353], [6.316, 1.404, 2.59], [7.865, 1.044, 6.122], [3.058, 8.81, 7.307], [4.802, 0.887, 6.107], [6.901, 3.681, 8.847], [3.116, 1.25, 9.649], [2.385, 6.01, 1.698], [5.595, 7.562, 10.445]], "Mg": [[9.863, 8.94, 1.278], [9.921, 9.9, 4.214], [8.566, 1.225, 9.026], [9.34, 9.387, 6.983], [10.216, 4.541, 2.432], [7.439, 3.275, 1.11], [0.962, 2.288, 9.436], [4.579, 2.369, 0.756], [8.521, 6.201, 7.882]], "O": [[0.635, 8.373, 10.537], [5.214, 10.197, 5.678], [1.516, 3.848, 2.312], [8.403, 7.71, 1.652], [3.676, 5.876, 2.097], [3.417, 2.11, 2.362], [0.003, 1.332, 0.344], [5.826, 0.253, 3.148], [0.204, 8.607, 8.057], [7.74, 2.414, 5.914], [2.86, 2.426, 10.204], [7.589, 2.803, 9.678], [4.418, 6.35, 4.864], [5.083, 6.323, 10.478], [5.451, 3.381, 8.697], [4.869, 8.664, 0.239], [7.422, 4.721, 8.247], [0.965, 1.493, 2.768], [3.333, 3.595, 6.865], [3.973, 1.026, 7.164], [2.246, 0.718, 8.741], [1.798, 5.811, 5.416], [6.169, 9.83, 8.865], [1.96, 5.564, 0.461], [9.38, 2.731, 2.036], [6.952, 6.709, 5.983], [0.401, 8.684, 3.024], [6.775, 2.482, 3.381], [10.297, 4.934, 4.275], [8.415, 5.141, 1.673], [8.433, 9.819, 9.892], [4.236, 0.566, 10.088], [6.175, 4.414, 5.029], [8.133, 6.432, 3.75], [1.395, 6.629, 2.405], [2.398, 9.85, 6.768], [3.727, 8.917, 8.505], [10.307, 1.539, 8.029], [5.018, 5.518, 7.217], [5.521, 4.058, 1.183], [1.546, 6.68, 8.86], [6.885, 7.713, 9.973], [3.299, 4.96, 9.047], [6.619, 8.529, 4.183], [7.943, 8.293, 7.895], [8.02, 0.459, 7.296], [10.306, 0.309, 5.913], [9.496, 0.189, 2.326], [9.022, 8.436, 5.274], [0.724, 3.836, 6.278], [7.716, 0.25, 4.949], [10.017, 5.978, 6.557], [1.668, 1.544, 6.608], [2.358, 2.808, 4.449], [5.221, 2.019, 5.47], [6.35, 1.583, 1.281], [9.644, 6.734, 9.403], [6.278, 6.408, 2.158], [2.407, 7.973, 4.1], [0.88, 4.234, 9.212], [3.131, 7.624, 6.674]], "P": [[7.842, 6.454, 2.222], [1.871, 5.304, 9.502], [10.185, 1.455, 1.81], [7.436, 8.942, 9.158], [2.134, 2.619, 2.901], [0.333, 5.226, 5.612], [0.262, 7.681, 9.243]], "Si": [[6.322, 10.071, 4.483], [5.097, 5.559, 1.36], [6.507, 2.852, 4.942], [7.757, 7.58, 4.855], [4.33, 4.289, 7.97], [2.104, 3.024, 6.033], [5.643, 5.748, 5.765], [4.68, 9.665, 9.531], [2.957, 6.967, 5.231]]}}, "structure_relaxed_by_dft": {"cubic_cell_side_angstrom": 10.555, "positions_angstrom": {"B": [[0.237, 1.122, 6.864], [1.372, 7.793, 3.174], [2.65, 0.553, 7.359], [6.321, 1.404, 2.588], [7.892, 1.047, 6.124], [3.053, 8.813, 7.313], [4.812, 0.887, 6.121], [6.902, 3.689, 8.86], [3.123, 1.267, 9.65], [2.382, 5.985, 1.7], [5.592, 7.575, 10.458]], "Mg": [[9.864, 8.947, 1.289], [9.934, 9.907, 4.216], [8.565, 1.227, 9.035], [9.351, 9.388, 6.991], [10.215, 4.547, 2.448], [7.455, 3.28, 1.123], [0.96, 2.292, 9.44], [4.598, 2.372, 0.741], [8.54, 6.199, 7.897]], "O": [[0.622, 8.383, 10.552], [5.23, 10.205, 5.689], [1.517, 3.869, 2.342], [8.406, 7.709, 1.645], [3.675, 5.858, 2.105], [3.422, 2.139, 2.341], [0.003, 1.356, 0.348], [5.835, 0.251, 3.151], [0.209, 8.613, 8.071], [7.764, 2.419, 5.911], [2.873, 2.448, 10.201], [7.588, 2.806, 9.691], [4.413, 6.345, 4.867], [5.082, 6.333, 10.497], [5.444, 3.391, 8.712], [4.863, 8.679, 0.24], [7.422, 4.733, 8.259], [0.98, 1.508, 2.759], [3.333, 3.596, 6.864], [3.976, 1.028, 7.174], [2.244, 0.729, 8.748], [1.784, 5.812, 5.427], [6.172, 9.82, 8.857], [1.975, 5.532, 0.457], [9.392, 2.735, 2.054], [6.956, 6.716, 5.983], [0.385, 8.676, 3.024], [6.775, 2.485, 3.383], [10.287, 4.949, 4.288], [8.422, 5.143, 1.681], [8.43, 9.827, 9.893], [4.248, 0.576, 10.078], [6.184, 4.421, 5.031], [8.138, 6.441, 3.746], [1.383, 6.62, 2.388], [2.39, 9.857, 6.778], [3.726, 8.927, 8.51], [10.31, 1.537, 8.043], [5.022, 5.522, 7.218], [5.533, 4.057, 1.18], [1.546, 6.694, 8.89], [6.884, 7.729, 9.985], [3.291, 4.982, 9.032], [6.635, 8.536, 4.177], [7.958, 8.289, 7.906], [8.028, 0.46, 7.303], [10.305, 0.312, 5.917], [9.525, 0.196, 2.329], [9.034, 8.439, 5.283], [0.722, 3.828, 6.262], [7.727, 0.249, 4.95], [10.026, 5.969, 6.577], [1.665, 1.547, 6.615], [2.373, 2.797, 4.448], [5.246, 2.02, 5.489], [6.363, 1.584, 1.275], [9.655, 6.743, 9.415], [6.288, 6.407, 2.158], [2.399, 7.958, 4.091], [0.887, 4.237, 9.201], [3.125, 7.628, 6.673]], "P": [[7.85, 6.458, 2.221], [1.87, 5.308, 9.508], [10.202, 1.465, 1.814], [7.44, 8.943, 9.161], [2.145, 2.631, 2.901], [0.325, 5.223, 5.621], [0.262, 7.69, 9.258]], "Si": [[6.332, 10.077, 4.486], [5.1, 5.558, 1.367], [6.523, 2.86, 4.946], [7.767, 7.584, 4.858], [4.326, 4.297, 7.971], [2.106, 3.019, 6.029], [5.646, 5.756, 5.766], [4.684, 9.675, 9.532], [2.948, 6.962, 5.233]]}}, "run_times": ["melt and quench on the learned potential PET-MAD-S 1.6 (with VASP's single points, to correct its pressure), 6 runs (96 to 100 atoms): 7,151 to 9,500 s each on 4 vCPUs (AMD EPYC).", "r²SCAN+rVV10 relaxation in VASP, 6 runs (96 to 100 atoms): 223 to 1,225 s each on 16 vCPUs (AMD EPYC).", "r²SCAN response to a field in VASP, 4 runs (96 to 100 atoms): 1,282 to 2,221 s each on 16 vCPUs (AMD EPYC).", "r²SCAN response to a field in VASP (again, by damped steps, as the Born charges had missed their sum rule), 2 runs (100 atoms): 1,286 to 2,002 s each on 16 vCPUs (AMD EPYC).", "r²SCAN+rVV10 force constants in VASP, 4 runs (96 to 100 atoms): 493 to 678 s each on 16 vCPUs (AMD EPYC).", "r²SCAN+rVV10 elastic constants in VASP, 6 runs (96 to 100 atoms): 718 to 1,944 s each on 16 vCPUs (AMD EPYC).", "HSE06 levels in VASP, 4 runs (96 to 100 atoms): 91 to 187 s each on 16 vCPUs (AMD EPYC, Intel Xeon).", "r²SCAN optical spectrum in VASP, 4 runs (96 to 100 atoms): 372 to 898 s each on 16 vCPUs (AMD EPYC, Intel Xeon)."]}